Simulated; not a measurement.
{"formula": "SrCaZnAl", "space_group": "F-43m", "property": "Bader charges", "method": {"name": "r²SCAN, with Bader's analysis of the density", "program": "our DFT code", "known_error": "In our tests on over 100 crystals, our DFT code's and VASP's mean charges of an element differed by 0.01 e in the median, and by about 0.3 e at most, in perchlorates, where our DFT code's match a calculation with all the electrons."}, "notes": ["A Bader charge is not an oxidation state: in a salt it's usually smaller, and in an alloy it also counts how the atoms share the space.", "Our own script averages the atoms' charges, and gives any maximum of the density on a bond between two like atoms of a non-metal or metalloid to those atoms.", "Electrons between the atoms, as in an electride, count as an atom's unless the density has a maximum there."], "values": {"mean_charges_e": {"Sr": 1.23, "Ca": 1.31, "Zn": -1.02, "Al": -1.51}, "mean_basin_volumes_Å3": {"Sr": 20.8, "Ca": 16.2, "Zn": 33.2, "Al": 41.1}}, "structure": {"cell": {"a": 7.634}, "sites": [["Sr", "4a", 0, 0, 0], ["Ca", "4b", 0.5, 0.5, 0.5], ["Zn", "4c", 0.25, 0.25, 0.25], ["Al", "4d", 0.75, 0.75, 0.75]], "relaxed_in": "r²SCAN", "starting_structure": "a calculated one from the Alexandria database"}, "ground_state": {"method": "r²SCAN", "program": "our DFT code", "energy_above_hull_meV_per_atom": 103, "magnetic_order": "none"}, "run_times": {"this_property": ["Our DFT code, r²SCAN single point with Bader charges (4 atoms, 2,000 k-points): 17 s on 4 vCPUs (Intel Xeon)."]}}